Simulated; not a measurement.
{"formula": "BaSe2O5", "space_group": "P2_1/c", "property": "vacancy", "of": {"defect": "Se vacancy", "site": ["Se", "4e", 0.1852, 0.6053, 0.7436], "charge": 0}, "method": {"name": "r²SCAN supercell, relaxed in a fixed cell", "program": "dft", "known_error": "In 25 pure metals the vacancy's energy was 0.3 eV from the measured one on average and up to 1.1 eV off, and five vacancies other than O's in compounds with a gap were 0.2 to 1.1 eV too low; no alloy or metallic compound was checked, and of magnetic compounds only two oxides, whose O vacancies were 0.3 and 0.9 eV too high."}, "notes": ["It is in a supercell of 96 atoms that repeats every 11.0 Å.", "In the compound the chemical potential of Se is at most its element's, and wherever it is lower, the vacancy costs less by as much.", "Only the neutral defect was calculated, though in a crystal with a gap a charged one may cost less.", "An element's sites are numbered in the order in which the structure lists them.", "The remaining notes are on the crystal's structure and ground state.", "The gap in r²SCAN is typically 20 to 30% too narrow, by our tests."], "caution": "Some of these results are doubtful; see the notes after them.", "values": {"formation_energy_with_its_atom_put_in_its_element_eV": 3.46, "the_same_with_no_atom_moved_eV": 8.16, "element_as": "trigonal Se (space group P3_121)", "change_of_net_moment_muB": 2.0}, "structure": {"cell": {"a": 4.577, "b": 11.756, "c": 9.786, "beta": 92.48}, "sites": [["Ba", "4e", 0.2434, 0.1692, 0.4619], ["Se", "4e", 0.1852, 0.6053, 0.7436], ["Se", "4e", 0.2688, 0.5808, 0.355], ["O", "4e", 0.1169, 0.0358, 0.1578], ["O", "4e", 0.1554, 0.1566, 0.7584], ["O", "4e", 0.2335, 0.6913, 0.4598], ["O", "4e", 0.2404, 0.5585, 0.9043], ["O", "4e", 0.2887, 0.6388, 0.2001]], "relaxed_in": "r²SCAN", "starting_structure": "a calculated one from the Materials Project"}, "ground_state": {"method": "r²SCAN", "program": "dft", "energy_above_hull_meV_per_atom": 0, "magnetic_order": "none"}, "notes_on_the_results": {"notes": ["Those differ slightly, which adds to the error of any difference between the runs, and can by itself fail a check.", "Of the sites that DFT relaxed, the cheapest is Se1.", "Relaxing moves the nearest atoms: 3 O by between 0.82 Å inwards and 1.00 Å outwards. The distances that shorten by 0.4 Å or more, to under 3.6 Å, are 1 O–O from 2.63 to 1.21 Å, 1 Ba–O from 4.02 to 2.90 Å, 1 Ba–O from 3.39 to 2.95 Å, 2 O–Se from 3.79 to 3.33 Å, 2 O–O from 3.73 to 3.03 Å and 1 O–O from 4.09 to 3.43 Å.", "The crystal's gap in r²SCAN is 3.94 eV, and the vacancy leaves 1.0 electrons in it, about 0.3 eV above the valence band, and 2.0 empty states in it, about 1.5 eV above the valence band. Further filled levels lie up to about 0.3 eV above the valence band.", "A learned potential (PET-OMat) gave DFT its first guesses. It also pushed the atoms around this vacancy to look for other minima, and the lowest that it reached in that way led DFT to the same energy as another starting structure. 12 further starting structures for DFT had a new bond between two of the vacancy's anions, or one anion moved into the empty site. One of the second kind gave the lowest form. Also relaxed: Se2 from a pushed guess, 0.18 eV higher (its largest move is Se's 1.70 Å and its shortest new contact is O–Se at 1.64 Å); Se2 from a starting structure with bonded anions, 0.75 eV higher (its largest move is O's 1.34 Å, its shortest new contact is O–O at 1.44 Å and its highest filled level lies about 1.0 eV above the valence band); Se1 from its first guess, 0.79 eV higher (its largest move is O's 1.47 Å, its shortest new contact is O–O at 1.45 Å and its highest filled level lies about 0.9 eV above the valence band); Se2 from a starting structure with an anion in the empty site, 0.95 eV higher; Se2 from its first guess, 1.01 eV higher; Se1 from a starting structure with an anion in the empty site, 1.10 eV higher; Se1 from a starting structure with bonded anions, 1.52 eV higher; Se2 from a starting structure with an anion in the empty site, 1.73 eV higher; Se2 from a starting structure with bonded anions, 1.88 eV higher."]}, "run_times": {"this_property": ["The learned potential PET-OMat, relaxations of a supercell with a vacancy (95 atoms, 2 defect positions): 3.1 min on 16 vCPUs (Intel Xeon).", "r²SCAN relaxation in a fixed cell, 23 runs (4 k-points): from 35 s (96 atoms, 8 steps) to 3.1 min (95 atoms, spin-polarised, 10 steps) on 16 vCPUs, summing to 44 min.", "r²SCAN single point, 39 runs: from 14 s (32 atoms, 36 k-points) to 3.5 min (95 atoms, 4 k-points, spin-polarised) on 16 vCPUs, summing to 40 min.", "r²SCAN single point (32 atoms, 12 k-points): 26 s on 4 vCPUs (Intel Xeon).", "r²SCAN single point, 2 runs (95 atoms, 4 k-points, spin-polarised): 39 to 48 min each on 16 vCPUs (Intel Xeon).", "Together these used 46 vCPU-hours.", "Its runs, timed or not, include those on the perfect crystal, but not any shared ones behind its element's energy."]}}